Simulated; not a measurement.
{"formula": "ThV2O7·2H2O", "space_group": "P-1", "property": "band gap under pressure", "method": {"name": "r²SCAN, from cells of slightly less and more volume with the shape and atoms relaxed, at 0 K", "program": "dft", "known_error": "In our tests of r²SCAN on nine mostly stiff crystals without moments, the gap's dE/d ln V was on average 1.0 eV from the measured one and its dE/dP 7 meV per GPa, though a soft crystal's error per GPa can be many times that."}, "notes": ["The slopes leave out spin–orbit coupling, which can change them.", "The remaining notes are on the crystal's structure and ground state.", "In our tests on thirteen oxides of pentavalent V, the gap in r²SCAN was from 13% narrower than the measured one to 30% wider, and more often wider."], "caution": "Some of these results are doubtful; see the notes after them.", "structure": {"cell": {"a": 7.037, "b": 7.413, "c": 7.7, "alpha": 77.89, "beta": 74.78, "gamma": 85.45}, "sites": [["Th", "2i", 0.1451, 0.2551, 0.4153], ["V", "2i", 0.2277, 0.7926, 0.2071], ["V", "2i", 0.2925, 0.8371, 0.756], ["O", "2i", 0.1107, 0.5964, 0.3394], ["O", "2i", 0.1206, 0.9524, 0.3399], ["O", "2i", 0.1561, 0.702, 0.6846], ["O", "2i", 0.1681, 0.8438, 0.9912], ["O", "2i", 0.2013, 0.3169, 0.0656], ["O", "2i", 0.2936, 0.0445, 0.6225], ["O", "2i", 0.3135, 0.3964, 0.5915], ["O", "2i", 0.4664, 0.7733, 0.1785], ["O", "2i", 0.4773, 0.2515, 0.2587], ["H", "2i", 0.0972, 0.2866, 0.0164], ["H", "2i", 0.2694, 0.5141, 0.6314], ["H", "2i", 0.327, 0.284, 0.9854], ["H", "2i", 0.401, 0.3294, 0.6648]], "relaxed_in": "r²SCAN", "starting_structure": "a measured one from the Crystallography Open Database"}, "values": {"gap_slope_with_pressure_meV_per_GPa": 0.3, "gap_slope_with_log_volume_eV": -0.01, "least_direct_gap_slope_with_log_volume_eV": 0.21, "hydrostatic_bulk_modulus_GPa": 49.8}, "ground_state": {"method": "r²SCAN", "program": "dft", "energy_above_hull_meV_per_atom": 0, "band_gap_eV": 3.56, "band_gap_with_spin_orbit_eV": 3.55, "magnetic_order": "none"}, "notes_on_the_results": {"notes": ["With 2% less and more volume (steps of 0.02 in ln V), and the shape and atoms relaxed, the pressure changes by +1.02 and −0.98 GPa, which is a bulk modulus of 49.8 GPa. Each 1% of volume changes a by 0.34%, b by 0.27% and c by 0.25%, and the angles too.", "The r²SCAN gap changes by −1 meV when squeezed and by −2 meV when stretched, so dE/d ln V is −0.01 eV and dE/dP is 0.3 meV per GPa. The two sides differ, so that slope is rough.", "The least direct gap changes by −5 meV when squeezed and by +4 meV when stretched, so its dE/d ln V is 0.21 eV and its dE/dP is −4.3 meV per GPa.", "A slope of under 1 eV in the volume is within the method's error, so even its sign is unsure."]}, "run_times": {"this_property": ["r²SCAN relaxation in a fixed cell, 11 runs (32 atoms, 112 k-points): from 34 s (4 steps) to 88 s (8 steps) on 16 vCPUs (AMD EPYC), summing to 10 min.", "r²SCAN single point with band energies, 3 runs (32 atoms, 36 k-points): from 14 s (bands at 56 k-points) to 18 s (bands at 80 k-points) on 16 vCPUs (AMD EPYC), summing to 46 s.", "Together these used 2.9 vCPU-hours."]}}